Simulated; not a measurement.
{"formula": "Cu3N", "space_group": "Pm-3m", "property": "point defect", "of": {"defect": "Cd on Cu's site"}, "method": {"name": "HSE06 supercell at one k-point, with the atoms held where r²SCAN left them after a search in PBEsol, and corrected for its size", "program": "VASP 6.6.1, with our DFT code for the band gap and the permittivities, our DFT code for the step to the valence-band top, and pydefect 0.10.1 for the correction", "known_error": "Twenty donors' levels were 0.13 eV from measured ones on average, but the eight deeper than 0.1 eV were 0.3 off and the worst 1.2. Any check of this hybrid's levels against measurement, here or in the notes, used r²SCAN's step from the supercell's highest filled level to the valence-band top. None was repeated with the hybrid's own step, which is used here. That step is calculated in our DFT code, and is taken to be the same in VASP."}, "notes": ["Charges from +1 to −1 were calculated, in a supercell of 64 atoms whose images lie 10.7 Å apart. There, at one mean-value k-point, away from Γ, VASP relaxed nine defect structures with PBEsol, and then, with r²SCAN, the best at each charge that the defect held. A relaxation stops, often at its first step in the second functional, once it is predicted to gain under 4 meV more in the first or 8 meV in the second, and that gain is counted. One that runs out of steps may have up to 50 meV left. The size correction (after Kumagai and Oba) uses a static permittivity of 12.9."], "caution": "Some of these results are doubtful; see the notes after them.", "values": {"host_band_gap_eV": 0.87, "stable_charges": [1, 0], "transition_levels": [{"charges": "+1/0", "above_valence_band_eV": null, "below_conduction_band_eV": null}]}, "structure": {"cell": {"a": 3.788}, "sites": [["Cu", "3c", 0, 0.5, 0.5], ["N", "1b", 0.5, 0.5, 0.5]], "relaxed_in": "r²SCAN", "starting_structure": "a measured one from the Crystallography Open Database"}, "ground_state": {"method": "r²SCAN", "program": "our DFT code", "energy_above_hull_meV_per_atom": 242, "magnetic_order": "none"}, "notes_on_the_results": {"notes": ["VASP then ran HSE06 on three of the defect's structures and on the perfect cell, with the atoms held. Those are the states that were stable in r²SCAN or might become so, and the hybrid hasn't tested any other charge. The valence-band top is the perfect cell's highest level, moved by HSE06's own step from its k-point to the true top, and the gap of 0.9 eV is HSE06's by our DFT code. The step from the perfect cell's highest filled level to the valence-band top is 0.17 eV, by two HSE06 runs in our DFT code on r²SCAN's structures: the perfect supercell at its one k-point, and the crystal's own cell on a k-mesh. Having only one k-point shifts that level, usually downwards through the exact exchange, and counting the step from it cancels that error.", "A carrier that is widely spread in r²SCAN isn't shown to be localised in the hybrid. In so small a cell its exchange with itself and the size correction then make its level too deep, so that isn't settled.", "As the Fermi level rises through the gap, the defect's charge goes from +1 to 0. (+1/0) isn't settled, and came out 0.66 eV above the valence-band top and 0.21 eV below the conduction-band bottom. No negative state was found to be stable in the gap (though the crossing (0/−1) lies only 0.20 eV inside the conduction band).", "Counting from the valence-band top, the study from r²SCAN's energies, in the same gap, has (+1/−1) at 0.80 eV. That study's figures are by VASP.", "At a charge of +1, it has 2 N at 2.11 Å, where Cu had 2 N at 1.89 Å. At a charge of 0, with one unpaired electron, it has 11 Cu at 2.65 to 2.85 Å and 2 N at 3.18 Å, where Cu had 2 N at 1.89 Å and 4 Cu at 2.68 Å, and lies 2.5 Å off the site.", "At a charge of 0 it has moved so far that it is really an interstitial beside a vacancy. Only the nearest neighbours are listed, so longer bonds may be left out.", "The remaining notes are on the crystal's structure and ground state.", "Learned potentials relaxed some other structures of this formula and put them higher, and DFT didn't calculate them, so one may still be lower.", "In r²SCAN, a gap as narrow as this crystal's is often half the real one, or less."]}, "run_times": {"this_property": ["Our DFT code, r²SCAN single point (4 atoms, 256 k-points): 4 s on 4 vCPUs (AMD EPYC).", "Our DFT code, HSE06 single point with band energies (4 atoms, 256 k-points, bands at 1 k-point): 12 s on 16 vCPUs (AMD EPYC).", "Our DFT code, HSE06 single point (4 atoms, 256 k-points): 6 s on 16 vCPUs (AMD EPYC).", "Our DFT code, r²SCAN single point with band energies (4 atoms, 500 k-points, bands at 4 k-points): 5 s on 4 vCPUs (AMD EPYC).", "Our DFT code, r²SCAN DFPT Γ-point phonons, permittivity and Born charges with their ground state (4 atoms, 500 k-points, 5,324-point k-mesh for the density and further k-points of its own for the field's response): 89 s on 4 vCPUs (Intel Xeon).", "pydefect, finite-size charge corrections, 11 runs: 1 to 4 s each on 4 vCPUs (AMD EPYC), summing to 29 s.", "Our DFT code, HSE06 single point of the perfect supercell for the step to the valence-band top (64 atoms, 1 k-point): 45 s on 16 vCPUs (Intel Xeon).", "Our DFT code, HSE06 single point with band edges for the step to the valence-band top (4 atoms, 343 k-points): 10 s on 16 vCPUs (Intel Xeon).", "Its runs, timed or not, include those on the perfect crystal, and the semilocal search for the defect's structures."]}}